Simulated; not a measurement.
{"formula": "RhAsO4", "space_group": "Cmmm", "property": "relaxed structure and formation energy", "method": {"name": "r²SCAN", "program": "dft", "known_error": "On oxides and halides in our tests, it missed measured formation enthalpies by 0.07 eV per atom and volumes by 1% on average. Its competing phases and elements may have used any of our builds. Put on one zero, their energies agreed within 0.13 meV per atom in nine of ten, but about one magnetic run in fifty ended in another state."}, "notes": ["A learned potential took the relaxation's first steps, and DFT finished it. No distortion of lower symmetry was looked for, except any that an order of spins or orbitals brings, so the crystal may be unstable against one.", "The hull is built from a list of measured and predicted phases of these elements, in the same method. Most of those were relaxed by a learned potential and then loosely by DFT, which in a few left the potential's cell as it was.", "In our tests the cohesive energies of 22 transition metals missed by 0.4 eV per atom on average, and a compound carries its elements' errors in proportion.", "A label such as O1 counts that element's sites, in the structure's order.", "The formation energy is relative to fcc Rh, black As (not its usual form) and O₂ molecules.", "The relaxed crystal is itself among the listed phases, one from the Materials Project."], "caution": "Some of these results are doubtful; see the notes after them.", "structure": {"cell": {"a": 6.212, "b": 6.402, "c": 2.991}, "sites": [["Rh", "2a", 0, 0, 0], ["As", "2c", 0.5, 0, 0.5], ["O", "4h", 0.2116, 0, 0.5], ["O", "4i", 0, 0.3163, 0]], "relaxed_in": "r²SCAN", "before_relaxation": {"source": "a calculated one from the Materials Project", "space_group": "Cmmm", "cell": {"a": 6.333, "b": 6.492, "c": 3.055}, "sites": [["Rh", "2a", 0, 0, 0], ["As", "2c", 0.5, 0, 0.5], ["O", "4h", 0.2083, 0, 0.5], ["O", "4i", 0, 0.3152, 0]]}}, "values": {"formation_energy_eV_per_atom": -1.08, "energy_above_hull_meV_per_atom": 36, "cohesive_energy_eV_per_atom": 4.36, "band_gap_eV": 0.0, "states_at_fermi_level_per_eV_per_atom": 0.08, "unenhanced_sommerfeld_coefficient_mJ_per_K2_per_mol_of_atoms": 0.18, "density_g_per_cm3": 6.75, "volume_Å3_per_atom": 9.91, "magnetic_order": "none", "dimensions_of_bonding": 3, "is_polar": false, "nearest_neighbours_Å": {"As–O": 1.79, "Rh–O": 1.99}, "neighbours": {"Rh": "6 O (4 at 1.99 and 2 at 2.02 Å) [RhO₆ octahedron, angles 83 to 97°]", "As": "6 O (2 at 1.79 and 4 at 1.90 Å) [AsO₆ octahedron, angles 76 to 104°]", "O1": "1 As at 1.79 Å and 2 Rh at 1.99 Å", "O2": "2 As at 1.90 Å and 1 Rh at 2.02 Å"}, "shortest_distances_of_other_pairs_Å": {"Rh–Rh": 2.99}, "lowest_mixture_of_other_formulas": [{"formula": "Rh2AsO6", "space_group": "P4_2/mnm", "share_of_atoms": 0.75, "formation_energy_eV_per_atom": -1.062, "structure_is_from": "Alexandria"}, {"formula": "AsO2", "space_group": "Pnma", "share_of_atoms": 0.25, "formation_energy_eV_per_atom": -1.238, "structure_is_from": "the Materials Project"}], "energy_above_that_mixture_meV_per_atom": 26}, "notes_on_the_results": {"notes": ["The states at the Fermi level are averaged over about 0.1 eV. Its bands overlap so little that this average may be what gives it most of them, so they and the Sommerfeld coefficient are only rough.", "Through its 6 O, Rh shares edges with 2 Rh, and corners with 8 As. Through its 6 O, As shares edges with 2 As, and corners with 8 Rh.", "The crystal lies 36 meV per atom above another structure of this formula, one from our own calculations in space group Fdd2. That structure has a formation energy of −1.116 eV per atom and 9.9 Å³ per atom, and is listed with 12 atoms in its primitive cell. On its own mesh of k-points, that structure's gap is 0.5 eV in r²SCAN (a full calculation, which looks between those k-points, may find it up to 1 eV narrower, or closed).", "No lower state came from starting with parallel or opposed spins.", "It has no gap, as the valence and conduction bands overlap, by at least 0.08 eV.", "Its bands, in r²SCAN, touch or overlap only slightly, and that functional can close a real gap."]}, "run_times": {"relaxation_and_ground_state": ["The learned potential PET-MAD, first guess at the structure, which DFT may not use (6 atoms): 13 s on 4 vCPUs (AMD EPYC).", "r²SCAN single point, 12 runs: from 5 s (6 atoms, 300 k-points, light settings) to 13 s (6 atoms, 1,408 k-points) on 4 vCPUs (AMD EPYC), summing to 97 s.", "r²SCAN relaxation (6 atoms, 300 k-points, 5 steps): 10 s on 4 vCPUs (AMD EPYC).", "r²SCAN single point with band energies, 2 runs (6 atoms, 792 k-points): 4 s (bands at 562 k-points) and 10 s (bands at 1,888 k-points) on 16 vCPUs (AMD EPYC).", "r²SCAN single point with band energies, 2 runs (6 atoms, 792 k-points): 11 s (bands at 59 k-points) and 11 s (bands at 15 k-points) on 4 vCPUs (AMD EPYC).", "Together these used 13 vCPU-minutes."]}}